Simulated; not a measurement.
{"material": "amorphous Sn₄₂Mg₃₀Zr₂₀Zn₈ oxide", "family": "amorphous oxide semiconductors", "design": {"base": "Sn", "second": "Mg", "second_percent": 30, "third": "Zn", "third_percent": 8, "fourth": "Zr", "fourth_percent": 20}, "nominal_atomic_percent": {"Mg": 11.45, "O": 61.83, "Sn": 16.03, "Zn": 3.05, "Zr": 7.63}, "method": "One cell of this glass, which learned potentials quenched from the melt and DFT then relaxed. One cell's values scatter about the glass's. Springs kept the hot anions from pairing. So fast a quench leaves more disorder than a real glass has, and the composition may really crystallise or unmix. VASP then calculated the cells in r²SCAN+rVV10 at one k-point, without spin. A cell counts as relaxed if no force is over 0.15 eV/Å. A learned potential proposes how the ions follow a strain or a field, and directions in which it slides are pinned. That can leave one cell's modulus a fifth too high. The moduli are Voigt's averages, an upper bound. Neighbours are counted within 1.32 times the cation's usual distance to its three nearest anions, and their means are over the cations. The mean bond length averages each kind of bond's median. The formation energy is from the elements' crystals and molecules, whose runs had their own cutoff and k-meshes, with no correction. The electrons' responses are plain r²SCAN's. The spectrum is of independent electrons on a finer mesh, with the empty bands raised by HSE06's shift. Tauc's line is fitted where α is 30,000 to 200,000 per cm, and no gap is given where it ends well below the cells' lowest transitions. The index is at 633 nm, from ε∞ in a finite field, with that spectrum's dispersion.", "check_against_measurements": {"summary": "Against measurements on dense films and bulk glasses of oxides and oxynitrides, this method's mean error, and its root-mean-square error in a change, were: density 1% low and 5% (45 cases); Young's modulus 18% low and 21% (29 cases); index 1% high and 3% (34 cases); dielectric constant κ 3% low and 37% (76 cases); Tauc gap 13% low and 23% (31 cases, and 1 with no value). Over amorphous materials of all sorts, they were 1% high and 2% for 50 bond lengths, and 1% high and 13% for 53 coordination numbers. No formation energy or thermal conductivity was compared.", "properties": {"density": {"bar": "met", "least_change_taken_as_resolved": "12%"}, "Young's modulus": {"bar": "missed, with an error in a change of 21% (23% among films), against a bar of 11% and 64% for predicting no change", "least_change_taken_as_resolved": "26%"}, "refractive index": {"bar": "missed, with an error in a change of 4.1% among films, against a bar of 3.5% and 19% for predicting no change", "least_change_taken_as_resolved": "7%"}, "dielectric constant κ": {"bar": "missed, with an error in a change of 37% (45% among films), against a bar of 15% and 90% for predicting no change", "least_change_taken_as_resolved": "57%"}, "mean bond length": {"bar": "missed, with an error in a change of 2.7% among films, against a bar of 2% and 22% for predicting no change", "least_change_taken_as_resolved": "4%"}, "mean coordination number": {"bar": "missed, with an error in a change of 13% (15% among films), against a bar of 10% and 69% for predicting no change", "least_change_taken_as_resolved": "17%"}}}, "atoms_in_the_cell": {"Mg": 11, "O": 62, "Sn": 16, "Zn": 3, "Zr": 8}, "density_g_per_cm3": 5.451, "youngs_modulus_gpa": 134.915, "mean_coordination": 5.632, "mean_bond_length_angstrom": 2.074, "formation_energy_ev_per_atom": -2.456, "static_dielectric_constant": 13.436, "refractive_index": 1.969, "bulk_modulus_gpa": 120.883, "shear_modulus_gpa": 51.338, "electronic_dielectric_constant": 3.753, "hse06_gap_between_levels_at_gamma_ev": 3.6, "failures": [], "structure_from_the_learned_potential": {"cubic_cell_side_angstrom": 10.762, "positions_angstrom": {"Mg": [[4.04, 10.013, 10.384], [1.996, 5.998, 3.287], [5.899, 8.831, 5.612], [3.796, 5.821, 9.723], [1.802, 7.991, 0.034], [4.116, 7.854, 1.768], [1.982, 4.285, 0.659], [7.008, 1.083, 4.856], [1.147, 9.483, 7.222], [6.383, 2.327, 7.541], [6.921, 5.552, 2.365]], "O": [[2.726, 2.551, 6.984], [1.662, 7.888, 5.93], [10.547, 6.843, 7.689], [1.085, 1.677, 10.634], [10.159, 1.604, 8.168], [5.494, 6.917, 6.534], [0.506, 6.5, 1.99], [8.141, 1.831, 6.301], [8.57, 6.994, 1.967], [0.238, 2.513, 5.307], [0.708, 9.658, 3.247], [10.491, 8.768, 0.516], [5.861, 2.174, 3.537], [6.724, 4.371, 7.144], [5.945, 7.149, 1.652], [2.0, 6.046, 10.457], [6.457, 1.266, 0.92], [5.888, 9.633, 9.587], [1.719, 0.194, 8.591], [5.376, 1.233, 6.191], [10.176, 7.463, 4.423], [3.936, 7.899, 10.542], [3.453, 0.132, 3.706], [0.621, 4.623, 6.885], [5.851, 3.944, 1.509], [8.713, 1.741, 3.5], [0.855, 8.65, 9.095], [3.081, 5.431, 5.067], [7.044, 7.711, 4.341], [10.076, 9.804, 6.364], [7.373, 0.988, 8.615], [8.878, 9.473, 3.306], [4.064, 1.183, 9.76], [6.33, 10.28, 3.76], [5.911, 5.012, 4.021], [8.962, 4.514, 5.445], [10.209, 6.064, 10.111], [0.973, 3.714, 9.324], [9.137, 9.783, 9.097], [3.236, 2.787, 4.406], [3.456, 3.748, 10.141], [9.123, 3.96, 8.426], [0.63, 4.853, 4.225], [3.834, 1.955, 1.681], [2.902, 6.05, 7.961], [2.149, 10.044, 0.525], [0.648, 1.695, 2.76], [7.846, 7.067, 9.388], [9.312, 1.007, 0.045], [7.658, 9.146, 0.671], [5.683, 5.931, 9.711], [3.099, 4.773, 2.239], [4.039, 8.746, 5.441], [8.591, 4.358, 2.64], [8.436, 6.935, 6.336], [5.042, 9.605, 1.539], [2.758, 7.782, 3.057], [7.456, 9.895, 6.178], [2.042, 10.637, 5.848], [8.418, 4.168, 0.033], [6.208, 3.211, 9.35], [0.077, 3.798, 1.243]], "Sn": [[3.472, 6.964, 6.283], [9.695, 7.852, 9.359], [8.768, 8.649, 5.274], [8.769, 0.194, 7.423], [10.288, 6.034, 5.797], [9.677, 3.071, 6.736], [4.538, 3.757, 3.132], [10.295, 8.178, 2.446], [7.491, 0.041, 10.326], [3.531, 1.138, 5.599], [1.92, 3.813, 5.544], [9.664, 5.444, 1.195], [1.029, 5.635, 8.731], [5.068, 0.555, 2.551], [2.339, 9.213, 4.389], [5.016, 2.679, 0.057]], "Zn": [[7.431, 2.679, 2.207], [2.039, 0.921, 1.715], [10.136, 0.343, 3.391]], "Zr": [[10.235, 3.184, 3.38], [2.383, 2.064, 9.009], [6.142, 7.812, 10.368], [6.867, 5.703, 5.688], [0.427, 10.535, 10.154], [6.986, 8.752, 2.534], [9.957, 2.842, 10.081], [7.317, 4.875, 9.101]]}}, "structure_relaxed_by_dft": {"cubic_cell_side_angstrom": 10.756, "positions_angstrom": {"Mg": [[4.038, 10.01, 10.369], [1.992, 5.988, 3.287], [5.891, 8.844, 5.605], [3.796, 5.804, 9.721], [1.815, 7.984, 0.018], [4.107, 7.853, 1.763], [1.983, 4.277, 0.658], [7.009, 1.097, 4.847], [1.15, 9.475, 7.218], [6.371, 2.325, 7.538], [6.915, 5.548, 2.356]], "O": [[2.722, 2.544, 6.98], [1.647, 7.859, 5.914], [10.538, 6.84, 7.69], [1.084, 1.669, 10.637], [10.147, 1.603, 8.169], [5.491, 6.917, 6.53], [0.505, 6.496, 1.994], [8.133, 1.835, 6.301], [8.559, 6.997, 1.956], [0.233, 2.51, 5.311], [0.716, 9.651, 3.226], [10.481, 8.765, 0.508], [5.855, 2.179, 3.537], [6.723, 4.379, 7.147], [5.938, 7.145, 1.655], [2.001, 6.036, 10.453], [6.459, 1.267, 0.928], [5.882, 9.626, 9.576], [1.71, 0.194, 8.575], [5.367, 1.235, 6.183], [10.16, 7.458, 4.41], [3.933, 7.896, 10.532], [3.447, 0.132, 3.698], [0.628, 4.629, 6.882], [5.848, 3.948, 1.508], [8.702, 1.744, 3.51], [0.864, 8.639, 9.087], [3.083, 5.413, 5.068], [7.04, 7.705, 4.339], [10.07, 9.792, 6.361], [7.36, 0.976, 8.604], [8.873, 9.475, 3.302], [4.068, 1.179, 9.755], [6.327, 10.276, 3.763], [5.907, 5.017, 4.019], [8.958, 4.53, 5.45], [10.204, 6.063, 10.107], [0.979, 3.704, 9.318], [9.138, 9.778, 9.088], [3.226, 2.785, 4.401], [3.456, 3.743, 10.133], [9.125, 3.959, 8.428], [0.626, 4.848, 4.221], [3.837, 1.956, 1.678], [2.903, 6.057, 7.959], [2.154, 10.032, 0.519], [0.657, 1.691, 2.77], [7.843, 7.066, 9.377], [9.308, 1.001, 0.047], [7.654, 9.144, 0.667], [5.682, 5.917, 9.73], [3.095, 4.77, 2.233], [4.025, 8.744, 5.451], [8.59, 4.366, 2.652], [8.433, 6.945, 6.341], [5.045, 9.596, 1.543], [2.765, 7.763, 3.066], [7.453, 9.9, 6.172], [2.03, 10.626, 5.841], [8.416, 4.159, 0.044], [6.217, 3.2, 9.347], [0.077, 3.792, 1.242]], "Sn": [[3.472, 6.953, 6.274], [9.693, 7.846, 9.346], [8.76, 8.649, 5.268], [8.765, 0.194, 7.417], [10.29, 6.045, 5.797], [9.666, 3.075, 6.731], [4.535, 3.758, 3.134], [10.288, 8.179, 2.437], [7.487, 0.049, 10.324], [3.519, 1.135, 5.591], [1.913, 3.807, 5.543], [9.661, 5.446, 1.197], [1.031, 5.626, 8.729], [5.066, 0.558, 2.552], [2.332, 9.207, 4.383], [5.02, 2.679, 0.058]], "Zn": [[7.429, 2.689, 2.201], [2.042, 0.915, 1.719], [10.13, 0.343, 3.39]], "Zr": [[10.231, 3.181, 3.373], [2.383, 2.059, 9.006], [6.14, 7.808, 10.359], [6.868, 5.708, 5.684], [0.427, 10.521, 10.145], [6.977, 8.746, 2.531], [9.955, 2.836, 10.078], [7.318, 4.873, 9.103]]}}, "run_times": ["melt and quench on the learned potential PET-MAD-S 1.6 (with VASP's single points, to correct its pressure), 6 runs (97 to 102 atoms): 2,525 to 5,824 s each on 16 vCPUs (AMD EPYC, Intel Xeon).", "r²SCAN+rVV10 relaxation in VASP, 6 runs (97 to 102 atoms): 486 to 994 s each on 16 vCPUs (AMD EPYC, Intel Xeon).", "r²SCAN response to a field in VASP, 4 runs (99 to 102 atoms): 945 to 2,683 s each on 16 vCPUs (AMD EPYC, Intel Xeon).", "r²SCAN+rVV10 force constants in VASP, 4 runs (99 to 102 atoms): 1,162 to 1,701 s each on 16 vCPUs (AMD EPYC, Intel Xeon).", "r²SCAN+rVV10 elastic constants in VASP, 6 runs (97 to 102 atoms): 1,753 to 2,864 s each on 16 vCPUs (AMD EPYC, Intel Xeon).", "HSE06 levels in VASP, 4 runs (99 to 102 atoms): 178 to 342 s each on 16 vCPUs (AMD EPYC, Intel Xeon).", "r²SCAN optical spectrum in VASP, 4 runs (99 to 102 atoms): 1,201 to 2,157 s each on 16 vCPUs (AMD EPYC, Intel Xeon)."]}